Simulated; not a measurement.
{"material": "amorphous La₀.₇Ti₀.₃O₁.₄₁N₀.₁₆ on GaN", "family": "amorphous insulators on GaN and silicon carbide", "design": {"channel": "GaN", "host": "La", "guest": "Ti", "share": 0.3, "nitrogen": 0.1}, "what": "one periodic stack of amorphous La₀.₇Ti₀.₃O₁.₄₁N₀.₁₆ and GaN(0001), with two interfaces", "formula": "Ga120La27Ti12H18N127O63", "method": "Quenched from the melt with the learned potential PET-MAD, and partly relaxed in r²SCAN with the channel's inner planes held. The barriers use this stack's line-up, HSE06 edges for the channel, and dielectric-dependent PBE0 edges for the vibrating glass. The channel is two mirrored halves, whose backs are capped with hydrogen and face each other across a gap.", "check_against_measurements": {"summary": "Barriers for holes were compared with 18 photoemission values from three groups, mostly of simple oxides on GaN. A change of insulator within one group's values was 0.63 eV off, against 1.03 eV for predicting no change, but among the metal oxides alone it was hardly better than predicting no change. Barriers for electrons failed the same check (1.6 eV off, no better than no change), and oxynitrides, the interface's own dipole and the other properties are unchecked.", "properties": {"barrier for holes": {"bar": "missed, with an error in a change of 0.63 eV, where 0.5 was allowed and predicting no change gives 1.03", "least_change_taken_as_resolved": "0.65 eV"}}, "failed": {"barrier for electrons": "an error in a change of 1.63 eV, against a bar of 0.50 and 1.60 for predicting no change"}}, "known_limit": "Against 12 measured cases on GaN and SiC, ten of this method's conduction edges were within about 0.8 eV, as often high as low. MgO's was about 3 eV too low, and that of an oxide of Al and Ti 1.5 eV too high. So a change in the barrier for electrons between insulators was no better than predicting none.", "caveats": ["By our own rule, a cell is partly crystallised if its cations' strongest Bragg peak is over half a perfect crystal's. Glassy ones have 0.15 to 0.4 of it, and some lie between.", "The hybrid's gaps of these glasses can miss those of real films by about 2 eV either way. Silica's is 9.9 eV against a measured 8.9 (Afanas'ev and Stesmans, 2000), and MgO's barriers on GaN are 2.3 eV for holes and 0.1 for electrons, against a measured 1.2 and 2.8 (Supardan and colleagues, 2019)."], "against_photoemission": "This very pair wasn't compared. In the check's La₂O₃ on GaN, the barrier for holes is 0.97 eV below one group's measured value. Nitrogen moves the valence edge, and this design may miss by another amount.", "quench_ps": 13.8, "partly_crystallised": false, "strongest_bragg_peak_of_the_cations": 0.257, "barriers_ev": {"electrons": 0.89, "holes": 0.789}, "r2scan_gap_at_one_k_point_ev": 2.417, "largest_force_left_ev_angstrom": 0.253, "structure_from_learned_potential": {"lattice_angstrom": [[9.567, 5.524, 0.0], [-9.567, 5.524, 0.0], [0.0, 0.0, 46.477]], "sites_fractional": [["Ga", 0.0114, 0.5084, 0.6042], ["Ga", 0.1759, 0.8402, 0.6049], ["Ga", 0.0033, 0.9967, 0.6066], ["Ga", 0.1634, 0.3287, 0.6053], ["Ga", 0.3395, 0.6697, 0.6057], ["Ga", 0.3317, 0.1687, 0.6027], ["Ga", 0.4993, 0.4998, 0.6027], ["Ga", 0.677, 0.8378, 0.6008], ["Ga", 0.5051, 0.994, 0.6001], ["Ga", 0.6583, 0.3214, 0.6058], ["Ga", 0.826, 0.6479, 0.6044], ["Ga", 0.8366, 0.1785, 0.6022], ["N", 0.1774, 0.6748, 0.5903], ["N", 0.34, 0.0047, 0.589], ["N", 0.1638, 0.1631, 0.5902], ["N", 0.331, 0.4992, 0.5912], ["N", 0.5046, 0.8276, 0.5888], ["N", 0.5006, 0.3339, 0.5896], ["N", 0.6694, 0.6656, 0.5899], ["N", 0.8426, 0.0089, 0.5905], ["N", 0.6659, 0.1649, 0.5885], ["N", 0.8317, 0.4869, 0.5907], ["N", 0.9973, 0.8249, 0.5926], ["N", 0.007, 0.3407, 0.5894], ["Ga", 0.1685, 0.668, 0.5482], ["Ga", 0.3336, 0.0006, 0.5474], ["Ga", 0.1658, 0.1662, 0.5481], ["Ga", 0.3322, 0.4999, 0.5485], ["Ga", 0.4996, 0.8315, 0.547], ["Ga", 0.5005, 0.3331, 0.5478], ["Ga", 0.6672, 0.666, 0.5475], ["Ga", 0.8359, 0.0023, 0.548], ["Ga", 0.6669, 0.1675, 0.5471], ["Ga", 0.8331, 0.4975, 0.5484], ["Ga", 0.9997, 0.8323, 0.5491], ["Ga", 0.0017, 0.335, 0.5478], ["N", 0.0, 0.5, 0.534], ["N", 0.1667, 0.8333, 0.534], ["N", 0.0, 0.0, 0.534], ["N", 0.1667, 0.3333, 0.534], ["N", 0.3333, 0.6667, 0.534], ["N", 0.3333, 0.1667, 0.534], ["N", 0.5, 0.5, 0.534], ["N", 0.6667, 0.8333, 0.534], ["N", 0.5, 0.0, 0.534], ["N", 0.6667, 0.3333, 0.534], ["N", 0.8333, 0.6667, 0.534], ["N", 0.8333, 0.1667, 0.534], ["Ga", 0.0, 0.5, 0.4919], ["Ga", 0.1667, 0.8333, 0.4919], ["Ga", 0.0, 0.0, 0.4919], ["Ga", 0.1667, 0.3333, 0.4919], ["Ga", 0.3333, 0.6667, 0.4919], ["Ga", 0.3333, 0.1667, 0.4919], ["Ga", 0.5, 0.5, 0.4919], ["Ga", 0.6667, 0.8333, 0.4919], ["Ga", 0.5, 0.0, 0.4919], ["Ga", 0.6667, 0.3333, 0.4919], ["Ga", 0.8333, 0.6667, 0.4919], ["Ga", 0.8333, 0.1667, 0.4919], ["N", 0.1667, 0.6667, 0.4782], ["N", 0.3333, 1.0, 0.4782], ["N", 0.1667, 0.1667, 0.4782], ["N", 0.3333, 0.5, 0.4782], ["N", 0.5, 0.8333, 0.4782], ["N", 0.5, 0.3333, 0.4782], ["N", 0.6667, 0.6667, 0.4782], ["N", 0.8333, 1.0, 0.4782], ["N", 0.6667, 0.1667, 0.4782], ["N", 0.8333, 0.5, 0.4782], ["N", 0.0, 0.8333, 0.4782], ["N", 1.0, 0.3333, 0.4782], ["Ga", 0.1667, 0.6667, 0.436], ["Ga", 0.3333, 1.0, 0.436], ["Ga", 0.1667, 0.1667, 0.436], ["Ga", 0.3333, 0.5, 0.436], ["Ga", 0.5, 0.8333, 0.436], ["Ga", 0.5, 0.3333, 0.436], ["Ga", 0.6667, 0.6667, 0.436], ["Ga", 0.8333, 1.0, 0.436], ["Ga", 0.6667, 0.1667, 0.436], ["Ga", 0.8333, 0.5, 0.436], ["Ga", 0.0, 0.8333, 0.436], ["Ga", 1.0, 0.3333, 0.436], ["N", 0.0, 0.5, 0.4223], ["N", 0.1667, 0.8333, 0.4223], ["N", 0.0, 0.0, 0.4223], ["N", 0.1667, 0.3333, 0.4223], ["N", 0.3333, 0.6667, 0.4223], ["N", 0.3333, 0.1667, 0.4223], ["N", 0.5, 0.5, 0.4223], ["N", 0.6667, 0.8333, 0.4223], ["N", 0.5, 0.0, 0.4223], ["N", 0.6667, 0.3333, 0.4223], ["N", 0.8333, 0.6667, 0.4223], ["N", 0.8333, 0.1667, 0.4223], ["Ga", 0.0, 0.5, 0.3802], ["Ga", 0.1667, 0.8333, 0.3802], ["Ga", 0.0, 0.0, 0.3802], ["Ga", 0.1667, 0.3333, 0.3802], ["Ga", 0.3333, 0.6667, 0.3802], ["Ga", 0.3333, 0.1667, 0.3802], ["Ga", 0.5, 0.5, 0.3802], ["Ga", 0.6667, 0.8333, 0.3802], ["Ga", 0.5, 0.0, 0.3802], ["Ga", 0.6667, 0.3333, 0.3802], ["Ga", 0.8333, 0.6667, 0.3802], ["Ga", 0.8333, 0.1667, 0.3802], ["N", 0.1667, 0.6667, 0.3664], ["N", 0.3333, 1.0, 0.3664], ["N", 0.1667, 0.1667, 0.3664], ["N", 0.3333, 0.5, 0.3664], ["N", 0.5, 0.8333, 0.3664], ["N", 0.5, 0.3333, 0.3664], ["N", 0.6667, 0.6667, 0.3664], ["N", 0.8333, 1.0, 0.3664], ["N", 0.6667, 0.1667, 0.3664], ["N", 0.8333, 0.5, 0.3664], ["N", 0.0, 0.8333, 0.3664], ["N", 1.0, 0.3333, 0.3664], ["H", 0.3333, 1.0, 0.3444], ["H", 0.1667, 0.1667, 0.3444], ["H", 0.3333, 0.5, 0.3444], ["H", 0.5, 0.8333, 0.3444], ["H", 0.6667, 0.6667, 0.3444], ["H", 0.6667, 0.1667, 0.3444], ["H", 0.8333, 0.5, 0.3444], ["H", 0.0, 0.8333, 0.3444], ["H", 1.0, 0.3333, 0.3444], ["Ga", 0.991, 0.4954, 0.0027], ["Ga", 0.1637, 0.8297, 0.9995], ["Ga", 0.998, 0.9986, 0.9994], ["Ga", 0.1647, 0.339, 0.9999], ["Ga", 0.3339, 0.667, 0.002], ["Ga", 0.3289, 0.1691, 0.0008], ["Ga", 0.4975, 0.5034, 0.9997], ["Ga", 0.6639, 0.8343, 0.9981], ["Ga", 0.4991, 0.9987, 0.0], ["Ga", 0.6617, 0.3335, 0.0016], ["Ga", 0.8332, 0.67, 0.999], ["Ga", 0.8348, 0.1671, 0.9992], ["N", 0.1629, 0.6637, 0.0136], ["N", 0.3309, 0.9993, 0.0126], ["N", 0.161, 0.168, 0.0134], ["N", 0.3324, 0.4997, 0.0148], ["N", 0.4996, 0.835, 0.0145], ["N", 0.497, 0.3363, 0.0138], ["N", 0.6666, 0.6698, 0.013], ["N", 0.8317, 0.999, 0.0128], ["N", 0.6658, 0.1671, 0.0135], ["N", 0.827, 0.5022, 0.0144], ["N", 1.0, 0.8338, 0.0137], ["N", 0.9963, 0.3312, 0.0148], ["Ga", 0.1665, 0.6667, 0.056], ["Ga", 0.3332, 0.9997, 0.0554], ["Ga", 0.1654, 0.1668, 0.0556], ["Ga", 0.3334, 0.4994, 0.0563], ["Ga", 0.5009, 0.8339, 0.0561], ["Ga", 0.4997, 0.3343, 0.056], ["Ga", 0.667, 0.6674, 0.0552], ["Ga", 0.8331, 0.9996, 0.0552], ["Ga", 0.667, 0.1666, 0.0558], ["Ga", 0.8323, 0.5008, 0.0563], ["Ga", 0.9999, 0.8334, 0.0557], ["Ga", 0.9996, 0.3323, 0.0563], ["N", 0.0, 0.5, 0.0697], ["N", 0.1667, 0.8333, 0.0697], ["N", 0.0, 0.0, 0.0697], ["N", 0.1667, 0.3333, 0.0697], ["N", 0.3333, 0.6667, 0.0697], ["N", 0.3333, 0.1667, 0.0697], ["N", 0.5, 0.5, 0.0697], ["N", 0.6667, 0.8333, 0.0697], ["N", 0.5, 0.0, 0.0697], ["N", 0.6667, 0.3333, 0.0697], ["N", 0.8333, 0.6667, 0.0697], ["N", 0.8333, 0.1667, 0.0697], ["Ga", 0.0, 0.5, 0.1118], ["Ga", 0.1667, 0.8333, 0.1118], ["Ga", 0.0, 0.0, 0.1118], ["Ga", 0.1667, 0.3333, 0.1118], ["Ga", 0.3333, 0.6667, 0.1118], ["Ga", 0.3333, 0.1667, 0.1118], ["Ga", 0.5, 0.5, 0.1118], ["Ga", 0.6667, 0.8333, 0.1118], ["Ga", 0.5, 0.0, 0.1118], ["Ga", 0.6667, 0.3333, 0.1118], ["Ga", 0.8333, 0.6667, 0.1118], ["Ga", 0.8333, 0.1667, 0.1118], ["N", 0.1667, 0.6667, 0.1255], ["N", 0.3333, 1.0, 0.1255], ["N", 0.1667, 0.1667, 0.1255], ["N", 0.3333, 0.5, 0.1255], ["N", 0.5, 0.8333, 0.1255], ["N", 0.5, 0.3333, 0.1255], ["N", 0.6667, 0.6667, 0.1255], ["N", 0.8333, 1.0, 0.1255], ["N", 0.6667, 0.1667, 0.1255], ["N", 0.8333, 0.5, 0.1255], ["N", 0.0, 0.8333, 0.1255], ["N", 1.0, 0.3333, 0.1255], ["Ga", 0.1667, 0.6667, 0.1676], ["Ga", 0.3333, 1.0, 0.1676], ["Ga", 0.1667, 0.1667, 0.1676], ["Ga", 0.3333, 0.5, 0.1676], ["Ga", 0.5, 0.8333, 0.1676], ["Ga", 0.5, 0.3333, 0.1676], ["Ga", 0.6667, 0.6667, 0.1676], ["Ga", 0.8333, 1.0, 0.1676], ["Ga", 0.6667, 0.1667, 0.1676], ["Ga", 0.8333, 0.5, 0.1676], ["Ga", 0.0, 0.8333, 0.1676], ["Ga", 1.0, 0.3333, 0.1676], ["N", 0.0, 0.5, 0.1814], ["N", 0.1667, 0.8333, 0.1814], ["N", 0.0, 0.0, 0.1814], ["N", 0.1667, 0.3333, 0.1814], ["N", 0.3333, 0.6667, 0.1814], ["N", 0.3333, 0.1667, 0.1814], ["N", 0.5, 0.5, 0.1814], ["N", 0.6667, 0.8333, 0.1814], ["N", 0.5, 0.0, 0.1814], ["N", 0.6667, 0.3333, 0.1814], ["N", 0.8333, 0.6667, 0.1814], ["N", 0.8333, 0.1667, 0.1814], ["Ga", 0.0, 0.5, 0.2235], ["Ga", 0.1667, 0.8333, 0.2235], ["Ga", 0.0, 0.0, 0.2235], ["Ga", 0.1667, 0.3333, 0.2235], ["Ga", 0.3333, 0.6667, 0.2235], ["Ga", 0.3333, 0.1667, 0.2235], ["Ga", 0.5, 0.5, 0.2235], ["Ga", 0.6667, 0.8333, 0.2235], ["Ga", 0.5, 0.0, 0.2235], ["Ga", 0.6667, 0.3333, 0.2235], ["Ga", 0.8333, 0.6667, 0.2235], ["Ga", 0.8333, 0.1667, 0.2235], ["N", 0.1667, 0.6667, 0.2373], ["N", 0.3333, 1.0, 0.2373], ["N", 0.1667, 0.1667, 0.2373], ["N", 0.3333, 0.5, 0.2373], ["N", 0.5, 0.8333, 0.2373], ["N", 0.5, 0.3333, 0.2373], ["N", 0.6667, 0.6667, 0.2373], ["N", 0.8333, 1.0, 0.2373], ["N", 0.6667, 0.1667, 0.2373], ["N", 0.8333, 0.5, 0.2373], ["N", 0.0, 0.8333, 0.2373], ["N", 1.0, 0.3333, 0.2373], ["H", 0.3333, 1.0, 0.2592], ["H", 0.1667, 0.1667, 0.2592], ["H", 0.3333, 0.5, 0.2592], ["H", 0.5, 0.8333, 0.2592], ["H", 0.6667, 0.6667, 0.2592], ["H", 0.6667, 0.1667, 0.2592], ["H", 0.8333, 0.5, 0.2592], ["H", 0.0, 0.8333, 0.2592], ["H", 1.0, 0.3333, 0.2592], ["La", 0.1928, 0.0931, 0.6921], ["O", 0.3688, 0.6762, 0.9076], ["O", 0.6654, 0.1735, 0.9161], ["O", 0.1186, 0.3616, 0.8987], ["N", 0.7335, 0.7739, 0.8321], ["N", 0.824, 0.1647, 0.9573], ["N", 0.6928, 0.4826, 0.6996], ["La", 0.9087, 0.6264, 0.738], ["Ti", 0.5749, 0.4136, 0.6646], ["La", 0.9538, 0.0463, 0.7497], ["La", 0.2645, 0.7101, 0.7689], ["N", 0.0926, 0.9825, 0.8202], ["Ti", 0.5395, 0.3864, 0.7271], ["O", 0.4387, 0.5199, 0.8399], ["O", 0.0433, 0.5588, 0.643], ["N", 0.8133, 0.5003, 0.8136], ["O", 0.1442, 0.3086, 0.6447], ["O", 0.6552, 0.3315, 0.9605], ["O", 0.4867, 0.2146, 0.7422], ["La", 0.8331, 0.7672, 0.6722], ["Ti", 0.6618, 0.373, 0.7917], ["O", 0.1906, 0.2817, 0.8311], ["O", 0.8339, 0.7908, 0.7575], ["O", 0.4057, 0.789, 0.7278], ["La", 0.2859, 0.0481, 0.78], ["O", 0.1679, 0.7071, 0.8683], ["O", 0.95, 0.4615, 0.9639], ["La", 0.1471, 0.5448, 0.9338], ["O", 0.4205, 0.3261, 0.6914], ["N", 0.6413, 0.8421, 0.9572], ["O", 0.6823, 0.4783, 0.7595], ["O", 0.2319, 0.8873, 0.6428], ["O", 0.5117, 0.9755, 0.6404], ["O", 0.322, 0.1538, 0.6429], ["O", 0.7038, 0.8613, 0.6411], ["O", 0.8491, 0.6871, 0.9587], ["O", 0.0259, 0.5043, 0.7522], ["Ti", 0.497, 0.6803, 0.9401], ["Ti", 0.0367, 0.107, 0.8315], ["La", 0.2083, 0.7397, 0.6775], ["O", 0.1389, 0.5145, 0.6995], ["O", 0.4757, 0.2991, 0.8054], ["Ti", 0.4302, 0.0775, 0.6538], ["O", 0.1145, 0.2605, 0.7049], ["La", 0.2203, 0.5077, 0.8571], ["O", 0.7732, 0.5779, 0.6428], ["O", 0.2061, 0.5302, 0.8058], ["O", 0.7094, 0.2328, 0.7876], ["O", 0.1663, 0.9858, 0.9158], ["La", 0.6446, 0.0031, 0.7997], ["La", 0.9145, 0.1249, 0.67], ["O", 0.4431, 0.4761, 0.7408], ["La", 0.7768, 0.8271, 0.882], ["La", 0.4431, 0.8703, 0.8805], ["O", 0.008, 0.7318, 0.6958], ["La", 0.9615, 0.3671, 0.7969], ["O", 0.8956, 0.4164, 0.9095], ["O", 0.9676, 0.3788, 0.8496], ["O", 0.5093, 0.0009, 0.9594], ["O", 0.9271, 0.9657, 0.7041], ["La", 0.4256, 0.1181, 0.9287], ["O", 0.5689, 0.7005, 0.6867], ["O", 0.5998, 0.6599, 0.9087], ["La", 0.8854, 0.2153, 0.8856], ["O", 0.6844, 0.9641, 0.8999], ["Ti", 0.0167, 0.8388, 0.9403], ["O", 0.4958, 0.6774, 0.7854], ["Ti", 0.549, 0.6922, 0.8238], ["O", 0.698, 0.9728, 0.7551], ["O", 0.3268, 0.1879, 0.962], ["O", 0.3797, 0.0238, 0.6905], ["Ti", 0.6673, 0.0114, 0.9405], ["O", 0.9003, 0.1142, 0.8083], ["La", 0.5938, 0.7337, 0.737], ["O", 0.873, 0.271, 0.7113], ["O", 0.4967, 0.8185, 0.8375], ["O", 0.1741, 0.0741, 0.7429], ["O", 0.3842, 0.0448, 0.8737], ["O", 0.3995, 0.298, 0.9057], ["La", 0.8992, 0.7546, 0.8016], ["O", 0.8384, 0.2329, 0.6402], ["La", 0.4599, 0.3242, 0.8588], ["Ti", 0.5603, 0.8342, 0.6636], ["O", 0.5064, 0.5351, 0.9597], ["O", 0.9287, 0.7495, 0.9017], ["O", 0.996, 0.9829, 0.6468], ["O", 0.372, 0.6895, 0.6472], ["O", 0.1105, 0.7916, 0.773], ["La", 0.1732, 0.2109, 0.9303], ["O", 0.1401, 0.8038, 0.9591], ["O", 0.0062, 0.9824, 0.9588], ["O", 0.089, 0.3055, 0.7618], ["O", 0.4311, 0.9539, 0.7779], ["N", 0.6042, 0.2765, 0.6474], ["La", 0.6669, 0.5152, 0.9276], ["O", 0.6479, 0.9763, 0.6891], ["O", 0.1617, 0.3645, 0.9608], ["O", 0.3435, 0.6649, 0.9626], ["La", 0.322, 0.4127, 0.7863], ["Ti", 0.8001, 0.3146, 0.9433], ["La", 0.8559, 0.4131, 0.6687], ["O", 0.9803, 0.0601, 0.8704], ["La", 0.1458, 0.9127, 0.8697], ["O", 0.4872, 0.4876, 0.6425], ["Ti", 0.0485, 0.3718, 0.7252], ["La", 0.3073, 0.4644, 0.6752], ["O", 0.6721, 0.4549, 0.878], ["La", 0.5551, 0.0444, 0.7273], ["La", 0.8947, 0.5375, 0.8649]]}, "structure_after_r2scan": {"lattice_angstrom": [[9.567, 5.524, 0.0], [-9.567, 5.524, 0.0], [0.0, 0.0, 46.477]], "sites_fractional": [["Ga", 0.012, 0.506, 0.6047], ["Ga", 0.1745, 0.8408, 0.6044], ["Ga", 0.0016, 0.9968, 0.607], ["Ga", 0.1638, 0.3281, 0.6056], ["Ga", 0.338, 0.6685, 0.6057], ["Ga", 0.3323, 0.1708, 0.6026], ["Ga", 0.5017, 0.501, 0.6035], ["Ga", 0.6755, 0.8374, 0.601], ["Ga", 0.5058, 0.9941, 0.5996], ["Ga", 0.6573, 0.3206, 0.6056], ["Ga", 0.8322, 0.6524, 0.603], ["Ga", 0.8372, 0.1795, 0.602], ["N", 0.1765, 0.675, 0.5905], ["N", 0.3406, 0.006, 0.5894], ["N", 0.1635, 0.1626, 0.5903], ["N", 0.3324, 0.4991, 0.5916], ["N", 0.5035, 0.8264, 0.5887], ["N", 0.5009, 0.3356, 0.5895], ["N", 0.6705, 0.6666, 0.5899], ["N", 0.841, 0.0085, 0.5906], ["N", 0.6658, 0.1646, 0.5882], ["N", 0.8334, 0.4865, 0.5903], ["N", 0.9999, 0.8287, 0.5916], ["N", 0.0087, 0.3404, 0.5892], ["Ga", 0.1682, 0.6679, 0.5484], ["Ga", 0.3337, 0.0009, 0.5476], ["Ga", 0.1655, 0.1662, 0.5483], ["Ga", 0.3325, 0.4997, 0.5489], ["Ga", 0.4995, 0.8312, 0.5471], ["Ga", 0.5007, 0.3337, 0.5478], ["Ga", 0.6669, 0.666, 0.5477], ["Ga", 0.8358, 0.0023, 0.5482], ["Ga", 0.667, 0.1676, 0.547], ["Ga", 0.8334, 0.497, 0.5484], ["Ga", 0.0001, 0.8332, 0.5488], ["Ga", 0.0021, 0.3353, 0.5479], ["N", 0.0, 0.5, 0.534], ["N", 0.1667, 0.8333, 0.534], ["N", 0.0, 0.0, 0.534], ["N", 0.1667, 0.3333, 0.534], ["N", 0.3333, 0.6667, 0.534], ["N", 0.3333, 0.1667, 0.534], ["N", 0.5, 0.5, 0.534], ["N", 0.6667, 0.8333, 0.534], ["N", 0.5, 0.0, 0.534], ["N", 0.6667, 0.3333, 0.534], ["N", 0.8333, 0.6667, 0.534], ["N", 0.8333, 0.1667, 0.534], ["Ga", 0.0, 0.5, 0.4919], ["Ga", 0.1667, 0.8333, 0.4919], ["Ga", 0.0, 0.0, 0.4919], ["Ga", 0.1667, 0.3333, 0.4919], ["Ga", 0.3333, 0.6667, 0.4919], ["Ga", 0.3333, 0.1667, 0.4919], ["Ga", 0.5, 0.5, 0.4919], ["Ga", 0.6667, 0.8333, 0.4919], ["Ga", 0.5, 0.0, 0.4919], ["Ga", 0.6667, 0.3333, 0.4919], ["Ga", 0.8333, 0.6667, 0.4919], ["Ga", 0.8333, 0.1667, 0.4919], ["N", 0.1667, 0.6667, 0.4782], ["N", 0.3333, 1.0, 0.4782], ["N", 0.1667, 0.1667, 0.4782], ["N", 0.3333, 0.5, 0.4782], ["N", 0.5, 0.8333, 0.4782], ["N", 0.5, 0.3333, 0.4782], ["N", 0.6667, 0.6667, 0.4782], ["N", 0.8333, 1.0, 0.4782], ["N", 0.6667, 0.1667, 0.4782], ["N", 0.8333, 0.5, 0.4782], ["N", 0.0, 0.8333, 0.4782], ["N", 1.0, 0.3333, 0.4782], ["Ga", 0.1667, 0.6667, 0.436], ["Ga", 0.3333, 1.0, 0.436], ["Ga", 0.1667, 0.1667, 0.436], ["Ga", 0.3333, 0.5, 0.436], ["Ga", 0.5, 0.8333, 0.436], ["Ga", 0.5, 0.3333, 0.436], ["Ga", 0.6667, 0.6667, 0.436], ["Ga", 0.8333, 1.0, 0.436], ["Ga", 0.6667, 0.1667, 0.436], ["Ga", 0.8333, 0.5, 0.436], ["Ga", 0.0, 0.8333, 0.436], ["Ga", 1.0, 0.3333, 0.436], ["N", 0.0, 0.5, 0.4223], ["N", 0.1667, 0.8333, 0.4223], ["N", 0.0, 0.0, 0.4223], ["N", 0.1667, 0.3333, 0.4223], ["N", 0.3333, 0.6667, 0.4223], ["N", 0.3333, 0.1667, 0.4223], ["N", 0.5, 0.5, 0.4223], ["N", 0.6667, 0.8333, 0.4223], ["N", 0.5, 0.0, 0.4223], ["N", 0.6667, 0.3333, 0.4223], ["N", 0.8333, 0.6667, 0.4223], ["N", 0.8333, 0.1667, 0.4223], ["Ga", 0.0, 0.5, 0.3802], ["Ga", 0.1667, 0.8333, 0.3802], ["Ga", 0.0, 0.0, 0.3802], ["Ga", 0.1667, 0.3333, 0.3802], ["Ga", 0.3333, 0.6667, 0.3802], ["Ga", 0.3333, 0.1667, 0.3802], ["Ga", 0.5, 0.5, 0.3802], ["Ga", 0.6667, 0.8333, 0.3802], ["Ga", 0.5, 0.0, 0.3802], ["Ga", 0.6667, 0.3333, 0.3802], ["Ga", 0.8333, 0.6667, 0.3802], ["Ga", 0.8333, 0.1667, 0.3802], ["N", 0.1667, 0.6667, 0.3664], ["N", 0.3333, 1.0, 0.3664], ["N", 0.1667, 0.1667, 0.3664], ["N", 0.3333, 0.5, 0.3664], ["N", 0.5, 0.8333, 0.3664], ["N", 0.5, 0.3333, 0.3664], ["N", 0.6667, 0.6667, 0.3664], ["N", 0.8333, 1.0, 0.3664], ["N", 0.6667, 0.1667, 0.3664], ["N", 0.8333, 0.5, 0.3664], ["N", 0.0, 0.8333, 0.3664], ["N", 1.0, 0.3333, 0.3664], ["H", 0.3333, 1.0, 0.3444], ["H", 0.1667, 0.1667, 0.3444], ["H", 0.3333, 0.5, 0.3444], ["H", 0.5, 0.8333, 0.3444], ["H", 0.6667, 0.6667, 0.3444], ["H", 0.6667, 0.1667, 0.3444], ["H", 0.8333, 0.5, 0.3444], ["H", 0.0, 0.8333, 0.3444], ["H", 1.0, 0.3333, 0.3444], ["Ga", 0.9898, 0.495, 0.0028], ["Ga", 0.1626, 0.829, 0.9992], ["Ga", 0.997, 0.998, 0.9992], ["Ga", 0.1638, 0.3386, 0.9996], ["Ga", 0.3328, 0.6667, 0.0018], ["Ga", 0.3275, 0.1689, 0.0002], ["Ga", 0.4966, 0.5033, 0.9998], ["Ga", 0.6622, 0.8341, 0.9979], ["Ga", 0.4971, 0.9986, 0.9997], ["Ga", 0.6606, 0.3336, 0.0015], ["Ga", 0.8327, 0.6701, 0.9995], ["Ga", 0.8339, 0.167, 0.999], ["N", 0.162, 0.6635, 0.0136], ["N", 0.3295, 0.9992, 0.0125], ["N", 0.16, 0.1678, 0.0133], ["N", 0.3317, 0.4997, 0.0147], ["N", 0.4983, 0.8351, 0.0144], ["N", 0.4956, 0.3357, 0.0138], ["N", 0.6657, 0.6698, 0.013], ["N", 0.8307, 0.9986, 0.0127], ["N", 0.6647, 0.167, 0.0134], ["N", 0.826, 0.5018, 0.0146], ["N", 0.9999, 0.8341, 0.0138], ["N", 0.9956, 0.3311, 0.0148], ["Ga", 0.1664, 0.6667, 0.0559], ["Ga", 0.333, 0.9997, 0.0552], ["Ga", 0.1652, 0.1668, 0.0554], ["Ga", 0.3332, 0.4994, 0.0561], ["Ga", 0.5007, 0.834, 0.0559], ["Ga", 0.4994, 0.3341, 0.0558], ["Ga", 0.6668, 0.6676, 0.0552], ["Ga", 0.8329, 0.9996, 0.0551], ["Ga", 0.6668, 0.1665, 0.0556], ["Ga", 0.832, 0.5008, 0.0563], ["Ga", 0.0, 0.8336, 0.0557], ["Ga", 0.9995, 0.3322, 0.0562], ["N", 0.0, 0.5, 0.0697], ["N", 0.1667, 0.8333, 0.0697], ["N", 0.0, 0.0, 0.0697], ["N", 0.1667, 0.3333, 0.0697], ["N", 0.3333, 0.6667, 0.0697], ["N", 0.3333, 0.1667, 0.0697], ["N", 0.5, 0.5, 0.0697], ["N", 0.6667, 0.8333, 0.0697], ["N", 0.5, 0.0, 0.0697], ["N", 0.6667, 0.3333, 0.0697], ["N", 0.8333, 0.6667, 0.0697], ["N", 0.8333, 0.1667, 0.0697], ["Ga", 0.0, 0.5, 0.1118], ["Ga", 0.1667, 0.8333, 0.1118], ["Ga", 0.0, 0.0, 0.1118], ["Ga", 0.1667, 0.3333, 0.1118], ["Ga", 0.3333, 0.6667, 0.1118], ["Ga", 0.3333, 0.1667, 0.1118], ["Ga", 0.5, 0.5, 0.1118], ["Ga", 0.6667, 0.8333, 0.1118], ["Ga", 0.5, 0.0, 0.1118], ["Ga", 0.6667, 0.3333, 0.1118], ["Ga", 0.8333, 0.6667, 0.1118], ["Ga", 0.8333, 0.1667, 0.1118], ["N", 0.1667, 0.6667, 0.1255], ["N", 0.3333, 1.0, 0.1255], ["N", 0.1667, 0.1667, 0.1255], ["N", 0.3333, 0.5, 0.1255], ["N", 0.5, 0.8333, 0.1255], ["N", 0.5, 0.3333, 0.1255], ["N", 0.6667, 0.6667, 0.1255], ["N", 0.8333, 1.0, 0.1255], ["N", 0.6667, 0.1667, 0.1255], ["N", 0.8333, 0.5, 0.1255], ["N", 0.0, 0.8333, 0.1255], ["N", 1.0, 0.3333, 0.1255], ["Ga", 0.1667, 0.6667, 0.1676], ["Ga", 0.3333, 1.0, 0.1676], ["Ga", 0.1667, 0.1667, 0.1676], ["Ga", 0.3333, 0.5, 0.1676], ["Ga", 0.5, 0.8333, 0.1676], ["Ga", 0.5, 0.3333, 0.1676], ["Ga", 0.6667, 0.6667, 0.1676], ["Ga", 0.8333, 1.0, 0.1676], ["Ga", 0.6667, 0.1667, 0.1676], ["Ga", 0.8333, 0.5, 0.1676], ["Ga", 0.0, 0.8333, 0.1676], ["Ga", 1.0, 0.3333, 0.1676], ["N", 0.0, 0.5, 0.1814], ["N", 0.1667, 0.8333, 0.1814], ["N", 0.0, 0.0, 0.1814], ["N", 0.1667, 0.3333, 0.1814], ["N", 0.3333, 0.6667, 0.1814], ["N", 0.3333, 0.1667, 0.1814], ["N", 0.5, 0.5, 0.1814], ["N", 0.6667, 0.8333, 0.1814], ["N", 0.5, 0.0, 0.1814], ["N", 0.6667, 0.3333, 0.1814], ["N", 0.8333, 0.6667, 0.1814], ["N", 0.8333, 0.1667, 0.1814], ["Ga", 0.0, 0.5, 0.2235], ["Ga", 0.1667, 0.8333, 0.2235], ["Ga", 0.0, 0.0, 0.2235], ["Ga", 0.1667, 0.3333, 0.2235], ["Ga", 0.3333, 0.6667, 0.2235], ["Ga", 0.3333, 0.1667, 0.2235], ["Ga", 0.5, 0.5, 0.2235], ["Ga", 0.6667, 0.8333, 0.2235], ["Ga", 0.5, 0.0, 0.2235], ["Ga", 0.6667, 0.3333, 0.2235], ["Ga", 0.8333, 0.6667, 0.2235], ["Ga", 0.8333, 0.1667, 0.2235], ["N", 0.1667, 0.6667, 0.2373], ["N", 0.3333, 1.0, 0.2373], ["N", 0.1667, 0.1667, 0.2373], ["N", 0.3333, 0.5, 0.2373], ["N", 0.5, 0.8333, 0.2373], ["N", 0.5, 0.3333, 0.2373], ["N", 0.6667, 0.6667, 0.2373], ["N", 0.8333, 1.0, 0.2373], ["N", 0.6667, 0.1667, 0.2373], ["N", 0.8333, 0.5, 0.2373], ["N", 0.0, 0.8333, 0.2373], ["N", 1.0, 0.3333, 0.2373], ["H", 0.3333, 1.0, 0.2592], ["H", 0.1667, 0.1667, 0.2592], ["H", 0.3333, 0.5, 0.2592], ["H", 0.5, 0.8333, 0.2592], ["H", 0.6667, 0.6667, 0.2592], ["H", 0.6667, 0.1667, 0.2592], ["H", 0.8333, 0.5, 0.2592], ["H", 0.0, 0.8333, 0.2592], ["H", 1.0, 0.3333, 0.2592], ["La", 0.168, 0.0765, 0.6891], ["O", 0.3614, 0.6718, 0.9074], ["O", 0.6642, 0.1758, 0.9166], ["O", 0.1087, 0.3574, 0.8982], ["N", 0.7324, 0.7265, 0.8366], ["N", 0.8213, 0.1639, 0.9573], ["N", 0.6572, 0.4636, 0.6978], ["La", 0.884, 0.605, 0.7374], ["Ti", 0.5286, 0.3725, 0.6654], ["La", 0.9413, 0.0365, 0.7481], ["La", 0.2396, 0.6937, 0.7645], ["N", 0.0805, 0.9791, 0.8191], ["Ti", 0.5144, 0.3746, 0.7278], ["O", 0.4202, 0.5084, 0.8398], ["O", 0.0491, 0.5484, 0.6437], ["N", 0.7981, 0.4845, 0.8123], ["O", 0.1463, 0.3073, 0.6449], ["O", 0.6524, 0.3327, 0.9606], ["O", 0.4629, 0.2018, 0.7425], ["La", 0.7992, 0.7439, 0.6723], ["Ti", 0.6445, 0.359, 0.7911], ["O", 0.1627, 0.2787, 0.829], ["O", 0.8158, 0.7767, 0.7571], ["O", 0.3971, 0.7932, 0.7256], ["La", 0.2721, 0.0394, 0.7781], ["O", 0.1654, 0.711, 0.8673], ["O", 0.9467, 0.4606, 0.9643], ["La", 0.1412, 0.5407, 0.9337], ["O", 0.3841, 0.3046, 0.6932], ["N", 0.6371, 0.8404, 0.957], ["O", 0.6612, 0.4619, 0.7582], ["O", 0.2248, 0.891, 0.6428], ["O", 0.5049, 0.9697, 0.6395], ["O", 0.331, 0.1677, 0.6431], ["O", 0.6916, 0.8555, 0.6415], ["O", 0.849, 0.6874, 0.9595], ["O", 0.9961, 0.4856, 0.7535], ["Ti", 0.4921, 0.6765, 0.9401], ["Ti", 0.0196, 0.0991, 0.8314], ["La", 0.1931, 0.7291, 0.677], ["O", 0.1585, 0.5246, 0.7069], ["O", 0.4597, 0.2911, 0.8057], ["Ti", 0.4182, 0.0643, 0.653], ["O", 0.087, 0.2456, 0.7047], ["La", 0.2075, 0.5044, 0.8565], ["O", 0.7952, 0.5913, 0.6406], ["O", 0.1971, 0.5318, 0.8043], ["O", 0.6896, 0.218, 0.787], ["O", 0.1607, 0.981, 0.9156], ["La", 0.6222, 0.9859, 0.7988], ["La", 0.8902, 0.1153, 0.6706], ["O", 0.4247, 0.471, 0.7413], ["La", 0.7691, 0.8293, 0.8828], ["La", 0.4348, 0.8663, 0.8809], ["O", 0.9756, 0.6839, 0.6934], ["La", 0.9441, 0.3535, 0.7974], ["O", 0.8929, 0.4187, 0.9099], ["O", 0.9562, 0.3814, 0.8497], ["O", 0.5042, 0.0009, 0.9591], ["O", 0.9061, 0.9454, 0.703], ["La", 0.4235, 0.1233, 0.9278], ["O", 0.5561, 0.6987, 0.6875], ["O", 0.5935, 0.6562, 0.9088], ["La", 0.8758, 0.2166, 0.8853], ["O", 0.6757, 0.9653, 0.9008], ["Ti", 0.0158, 0.8385, 0.9401], ["O", 0.5099, 0.6835, 0.7884], ["Ti", 0.555, 0.6806, 0.8266], ["O", 0.687, 0.9653, 0.7542], ["O", 0.321, 0.184, 0.9615], ["O", 0.3695, 0.0164, 0.6896], ["Ti", 0.6628, 0.0113, 0.9407], ["O", 0.8725, 0.0945, 0.8105], ["La", 0.5837, 0.7269, 0.7381], ["O", 0.8642, 0.2832, 0.7081], ["O", 0.5324, 0.8233, 0.8426], ["O", 0.1525, 0.0521, 0.7404], ["O", 0.3796, 0.0444, 0.8729], ["O", 0.3756, 0.285, 0.9042], ["La", 0.8922, 0.7455, 0.8002], ["O", 0.8377, 0.2349, 0.6394], ["La", 0.4563, 0.3213, 0.8586], ["Ti", 0.5484, 0.8306, 0.6642], ["O", 0.5051, 0.5339, 0.9598], ["O", 0.9193, 0.746, 0.9023], ["O", 0.9882, 0.9809, 0.6468], ["O", 0.3631, 0.6866, 0.6472], ["O", 0.0933, 0.7782, 0.7706], ["La", 0.1628, 0.2057, 0.9294], ["O", 0.1383, 0.8021, 0.959], ["O", 0.0028, 0.9805, 0.9588], ["O", 0.0713, 0.2938, 0.7616], ["O", 0.4084, 0.9352, 0.7782], ["N", 0.599, 0.2691, 0.6464], ["La", 0.6739, 0.5225, 0.9284], ["O", 0.6403, 0.9794, 0.6881], ["O", 0.158, 0.3618, 0.9606], ["O", 0.3396, 0.6626, 0.9626], ["La", 0.3089, 0.4096, 0.7878], ["Ti", 0.797, 0.3146, 0.9433], ["La", 0.8401, 0.4192, 0.6674], ["O", 0.9725, 0.0587, 0.8708], ["La", 0.1405, 0.9136, 0.8689], ["O", 0.4914, 0.4884, 0.6436], ["Ti", 0.0347, 0.364, 0.7257], ["La", 0.2946, 0.4605, 0.6767], ["O", 0.664, 0.434, 0.8806], ["La", 0.541, 0.0366, 0.7271], ["La", 0.8805, 0.5384, 0.8637]]}, "definitions": "The barrier for holes is the channel's valence edge less the insulator's, and that for electrons is the insulator's conduction edge less the channel's. By our own rule, the glass's valence edge passes over one filled level for every 20 anions, which in oxides usually puts it 0.2 to 0.7 eV under the highest, and with nitrogen can put it further. Its conduction edge passes over up to as many empty levels that are spread over fewer than ten atoms.", "run_times": ["r²SCAN and HSE06 on the channel's crystal (4 atoms): 11 s on 16 vCPUs (Intel Xeon).", "melt, quench and vibrations of the glass with PET-MAD, 6 runs (95 atoms): 1,873 to 1,937 s each on 4 vCPUs (AMD EPYC).", "r²SCAN relaxation of the glass in the DFT code, 6 runs (95 atoms): 375 to 842 s each on 16 vCPUs (Intel Xeon).", "levels of the glass in the DFT code, once with HSE06 and twice with dielectric-dependent PBE0, 6 runs (95 atoms): 301 to 638 s each on 16 vCPUs (AMD EPYC, Intel Xeon).", "melt and quench of the insulator on the channel with PET-MAD, 10 runs (277 atoms): 719 to 3,154 s each on 16 vCPUs (AMD EPYC, Intel Xeon).", "r²SCAN relaxation of the stack in the DFT code, 10 runs (367 atoms): 475 to 1,443 s each on 16 vCPUs (AMD EPYC, Intel Xeon)."]}